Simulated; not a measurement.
{"formula": "Sc4ZnGeC2", "space_group": "P-6m2", "property": "relaxed structure and formation energy", "method": {"name": "r²SCAN", "program": "dft", "known_error": "On alloys and other crystals with few anions or none in our tests, it missed measured formation enthalpies by 0.05 eV per atom and volumes by 1.5% on average. Its competing phases and elements may have used any of our builds. Put on one zero, their energies agreed within 0.13 meV per atom in nine of ten, but about one magnetic run in fifty ended in another state."}, "notes": ["A learned potential took the relaxation's first steps, and DFT finished it. No distortion of lower symmetry was looked for, except any that an order of spins or orbitals brings, so the crystal may be unstable against one.", "The hull is built from a list of measured and predicted phases of these elements, in the same method. Most of those were relaxed by a learned potential and then loosely by DFT, which in a few left the potential's cell as it was.", "In our tests the cohesive energies of 22 transition metals missed by 0.4 eV per atom on average, and a compound carries its elements' errors in proportion.", "The states at the Fermi level are averaged over about 0.1 eV.", "A label such as Sc1 counts that element's sites, in the structure's order.", "Our list of phases has no other structure of this formula, so none was compared.", "r²SCAN can give a metal moments that are too large, or that the real one lacks, and can choose the wrong order."], "caution": "Some of these results are doubtful; see the notes after them.", "structure": {"cell": {"a": 3.334, "c": 14.004}, "sites": [["Sc", "2g", 0, 0, 0.3428], ["Sc", "2h", "1/3", "2/3", 0.1673], ["Zn", "1a", 0, 0, 0], ["Ge", "1d", "1/3", "2/3", 0.5], ["C", "2i", "2/3", "1/3", 0.2526]], "relaxed_in": "r²SCAN", "before_relaxation": {"source": "a calculated one from the Open Quantum Materials Database", "space_group": "P-6m2", "cell": {"a": 3.319, "c": 14.3}, "sites": [["Sc", "2g", 0, 0, 0.3422], ["Sc", "2h", "1/3", "2/3", 0.1698], ["Zn", "1a", 0, 0, 0], ["Ge", "1d", "1/3", "2/3", 0.5], ["C", "2i", "2/3", "1/3", 0.2543]]}}, "values": {"formation_energy_eV_per_atom": -0.601, "energy_above_hull_meV_per_atom": 109, "cohesive_energy_eV_per_atom": 5.19, "band_gap_eV": 0.0, "states_at_fermi_level_per_eV_per_atom": 0.25, "unenhanced_sommerfeld_coefficient_mJ_per_K2_per_mol_of_atoms": 0.6, "density_g_per_cm3": 4.21, "volume_Å3_per_atom": 16.85, "magnetic_order": "ferromagnetic", "kind_of_order_is_decided_in_this_method": false, "net_moment_μB_per_formula_unit": 1.13, "dimensions_of_bonding": 3, "is_polar": false, "nearest_neighbours_Å": {"Sc–C": 2.27, "Sc–Ge": 2.92, "Sc–Zn": 3.03}, "neighbours": {"Sc1": "3 C at 2.30 Å, 3 Ge at 2.92 Å and 9 Sc (3 at 3.12 and 6 at 3.33 Å)", "Sc2": "3 C at 2.27 Å, 3 Zn at 3.03 Å and 9 Sc (3 at 3.12 and 6 at 3.33 Å)", "Zn": "6 Sc at 3.03 Å and 6 Zn at 3.33 Å [anticuboctahedron]", "Ge": "6 Sc at 2.92 Å", "C": "6 Sc (3 at 2.27 and 3 at 2.30 Å) [CSc₆ octahedron, angles 86 to 95°]"}, "shortest_distances_of_other_pairs_Å": {"Ge–Ge": 3.33}, "lowest_mixture_of_other_formulas": [{"formula": "Sc4Ge2C", "space_group": "I4/mmm", "share_of_atoms": 0.35, "formation_energy_eV_per_atom": -0.89, "structure_is_from": "OQMD"}, {"formula": "Sc3Zn3C", "space_group": "Fd-3m", "share_of_atoms": 0.292, "formation_energy_eV_per_atom": -0.561, "structure_is_from": "Alexandria"}, {"formula": "Sc3C4", "space_group": "P4/mnc", "share_of_atoms": 0.233, "formation_energy_eV_per_atom": -0.554, "structure_is_from": "the Materials Project"}, {"formula": "Sc3GeC", "space_group": "Pm-3m", "share_of_atoms": 0.125, "formation_energy_eV_per_atom": -0.851, "structure_is_by_analogy": true}], "energy_above_that_mixture_meV_per_atom": 109}, "notes_on_the_results": {"notes": ["Through its 3 C, each Sc shares edges with 3 Sc, and corners with 9 Sc (Sc–C–Sc 93 to 179°). That count leaves out Zn and Ge.", "The formation energy is relative to hcp Sc (ferromagnetic in r²SCAN, unlike the real metal; the moments lower that metal by about 40 meV per Sc atom), hcp Zn, diamond Ge and graphite.", "The magnetic order is undecided, since the lowest states are too close to rank with confidence."]}, "run_times": {"relaxation_and_ground_state": ["The learned potential PET-MAD, first guess at the structure, which DFT may not use (8 atoms): 14 s on 4 vCPUs (AMD EPYC).", "r²SCAN single point, 5 runs (8 atoms): from 10 s (98 k-points, spin-polarised) to 34 s (900 k-points, spin-polarised) on 4 vCPUs, summing to 2.0 min.", "r²SCAN single point, 5 runs (spin-polarised): from 17 s (16 atoms, 450 k-points) to 43 s (32 atoms, 108 k-points, light settings) on 16 vCPUs (AMD EPYC), summing to 2.1 min.", "r²SCAN relaxation (8 atoms, 363 k-points, spin-polarised, 6 steps): 14 s on 16 vCPUs (AMD EPYC).", "r²SCAN single point with band energies (8 atoms, 900 k-points, bands at 150 k-points, spin-polarised): 22 s on 16 vCPUs (AMD EPYC).", "Together these used 52 vCPU-minutes."]}}